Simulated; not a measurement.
{"guest": "Sb", "face": "Ti₅Si₃(0001)", "about": "Sb in place of Si, from the face inwards. That bears on whether it gathers at the face of a growing film of Ti5Si3, or is buried in it. The face was cut from the crystal with a = 7.44, c = 5.10 Å, with Si and Ti outermost. In r²SCAN+rVV10 a thinner clean slab has a lower magnetic state, which isn't used.", "method": "Plane-wave PAW DFT in VASP 6.6.1, with its usual datasets at 450 eV. rev-vdW-DF2 made the structures, from the proposals of the learned potential PET-MAD. RPBE, BEEF-vdW and r²SCAN+rVV10 are single points on those, with all lengths scaled to each one's own lattice. The face is an ideal one, in a small cell with no other defect, and energies are electronic unless they say otherwise. The slab is Ti28Si18, 12.8 Å thick with its lowest 16 atoms held, in a cell of 0.48 nm² by 26.3 Å. Its k-mesh is 3×3 for structures and 5×5 for energies, which are extrapolated from a Gaussian smearing of 0.2 eV, and have a dipole correction. The slab's runs have no spin, and each state was tested for a magnet from one start in rev-vdW-DF2. Against rev-vdW-DF2's, lengths are +1.1% in RPBE, +0.2% in BEEF-vdW, +0.0% in r²SCAN+rVV10. The guest is counted from SbH3 less 3/2 H2, in the gas, and the atom that it replaces from solid Si, which needn't be in equilibrium with this compound.", "search": "One Si atom was replaced in each of 3 of its planes. At each site, PET-MAD relaxed 32 starts up to 1.5 Å off the site, and DFT the lowest one or two that stayed within 2.4 Å of it and left the other atoms on theirs. Any structure in which whole planes of the film had slid was set aside, even if lower, since these values are for the unfaulted film. The guest may be lower between the atoms, on top of the face, or where a neighbour has filled the site, none of which is sought here, and nor is any barrier.", "known_errors": ["Our check against measurements, mostly quoted ones, had only lone atoms in pure metals, with no halogen and only two on a lattice site. It added the interstitials' zero-point energies. For the deepest H's energy against the enthalpy of solution in the bulk, in 14 cases (H), rev-vdW-DF2 was off by a mean 0.11 eV (24% of their mean size), and by 21% in the changes between them, which met our mark. The first figure is 42% in RPBE, 52% in BEEF-vdW and 23% in r²SCAN+rVV10. For the face's state against the deepest, beside the enthalpy of segregation, in 15 cases (C, S, Si and H), rev-vdW-DF2 was off by a mean 0.29 eV (23% of their mean size), and by 56% in the changes between them, which missed our mark. The first figure is 25% in RPBE, 25% in BEEF-vdW and 30% in r²SCAN+rVV10. Those on a lattice site were off by 0.70 eV (50%) and 0.75 eV (79%), against measurements that we had marked beforehand as weak.", "In random samples, the differences between a case's states and tops moved by a mean 0.01 eV (1% of their mean size) and at most 0.10 eV, in 174 cases, with two more k-points each way in rev-vdW-DF2. Lone atoms' formation energies then moved by a mean 0.01 eV (1% of their mean size) and at most 0.14 eV, in 171 cases. The Bader charges' grid wasn't tested.", "Our DFT code, a second code with its own datasets, differed on the energies between states and tops by a mean 0.02 eV (1% of their mean size) and at most 0.14 eV, in 122 cases, and in r²SCAN+rVV10 by a mean 0.02 eV (1% of their mean size) and at most 0.15 eV, in 122 cases. It didn't repeat the formation energies.", "On lattice sites, a larger slab moved those differences in rev-vdW-DF2 by a mean 0.11 eV (13% of their mean size) and at most 0.53 eV, in 18 cases, and the formation energies by a mean 0.09 eV (5% of their mean size) and at most 0.59 eV, in 20 cases.", "Between the atoms, a larger slab moved those differences in rev-vdW-DF2 by a mean 0.08 eV (4% of their mean size) and at most 0.37 eV, in 9 cases, and the formation energies by a mean 0.05 eV (4% of their mean size) and at most 0.20 eV, in 9 cases.", "With three times the starts, on the same potential, 1 of 119 states and 1 of 15 tops were new or over 0.05 eV lower."], "sites": [{"site_under_the_outermost_atoms_Å": 0.0, "the_guest_lies": "in the site", "formation_energy_eV": {"rev-vdW-DF2": -2.05, "RPBE": -1.53, "BEEF-vdW": -1.87, "r²SCAN+rVV10": -2.05, "range": "0.52 eV, 28% of their mean size", "signs": "agree"}, "energy_over_that_at_5.1_Å_eV": {"rev-vdW-DF2": -1.57, "RPBE": -1.59, "BEEF-vdW": -1.67, "r²SCAN+rVV10": -1.65, "range": "0.10 eV, 6% of their mean size", "signs": "agree"}, "in_rev-vdW-DF2": {"move_off_the_site_Å": 0.53, "height_over_the_clean_face's_outermost_atoms_Å": 0.53, "nearest_neighbours_Å": {"Ti": [2.73, 2.73, 2.78, 2.78, 2.99, 3.21]}, "bader_charge_e": -1.13, "largest_move_of_a_film_atom_Å": 0.28, "it_and_its_neighbours_Å": "Sb 0.00 0.00 0.53; Ti 0.44 2.60 -0.18; Ti -2.47 0.92 -0.18; Ti 2.19 0.34 -1.15; Ti -1.39 -1.73 -1.15; Ti 1.43 -2.49 -0.32; Ti -0.54 0.94 -2.50"}}, {"site_under_the_outermost_atoms_Å": 2.6, "the_guest_lies": "in the site", "formation_energy_eV": {"rev-vdW-DF2": -0.5, "RPBE": 0.04, "BEEF-vdW": -0.23, "r²SCAN+rVV10": -0.43, "range": "0.54 eV, 180% of their mean size", "signs": "differ"}, "energy_over_that_at_5.1_Å_eV": {"rev-vdW-DF2": -0.03, "RPBE": -0.02, "BEEF-vdW": -0.03, "r²SCAN+rVV10": -0.02, "range": "0.01 eV, of values near zero", "signs": "too near zero to tell"}, "in_rev-vdW-DF2": {"move_off_the_site_Å": 0.04, "height_over_the_clean_face's_outermost_atoms_Å": -2.55, "nearest_neighbours_Å": {"Ti": [2.68, 2.68, 2.7, 2.7, 2.74, 2.77, 2.79, 2.79, 2.88], "Si": [3.05, 3.07]}, "bader_charge_e": -1.38, "largest_move_of_a_film_atom_Å": 0.17, "it_and_its_neighbours_Å": "Sb 0.00 0.00 -2.55; Ti -2.10 -1.66 -2.56; Ti -2.10 1.66 -2.56; Ti 0.80 -2.22 -3.86; Ti 0.80 2.22 -3.86; Ti -1.07 0.00 -0.03; Ti 2.77 0.00 -2.57; Ti 0.79 -2.21 -1.05; Ti 0.79 2.21 -1.05; Ti -1.10 0.00 -5.20; Si 1.60 0.00 -5.14; Si 1.63 0.00 0.06"}}, {"site_under_the_outermost_atoms_Å": 5.1, "the_guest_lies": "in the site", "formation_energy_eV": {"rev-vdW-DF2": -0.47, "RPBE": 0.06, "BEEF-vdW": -0.2, "r²SCAN+rVV10": -0.41, "range": "0.53 eV, 186% of their mean size", "signs": "differ"}, "in_rev-vdW-DF2": {"move_off_the_site_Å": 0.05, "height_over_the_clean_face's_outermost_atoms_Å": -5.09, "nearest_neighbours_Å": {"Ti": [2.65, 2.65, 2.7, 2.7, 2.71, 2.71, 2.79, 2.88, 2.88], "Si": [3.04, 3.06]}, "bader_charge_e": -1.36, "largest_move_of_a_film_atom_Å": 0.17, "it_and_its_neighbours_Å": "Sb 0.00 0.00 -5.09; Ti -2.48 0.94 -5.07; Ti 0.43 2.62 -5.07; Ti -1.49 -1.83 -6.41; Ti 2.33 0.38 -6.41; Ti 2.34 0.38 -3.77; Ti -1.50 -1.84 -3.77; Ti 1.40 -2.42 -5.08; Ti -0.54 0.93 -2.42; Ti -0.54 0.93 -7.76; Si 0.81 -1.40 -2.52; Si 0.82 -1.41 -7.68"}}], "run_times": ["rev-vdW-DF2 single points on a crystal at several volumes in VASP, 2 runs (2 to 16 atoms): 395 to 1,258 s each on 16 vCPUs (AMD EPYC, Intel Xeon).", "RPBE single points on a crystal at several volumes in VASP, 2 runs (2 to 16 atoms): 23 to 595 s each on 16 vCPUs (AMD EPYC).", "BEEF-vdW single points on a crystal at several volumes in VASP, 2 runs (2 to 16 atoms): 395 to 1,285 s each on 16 vCPUs (AMD EPYC, Intel Xeon).", "r²SCAN+rVV10 single points on a crystal at several volumes in VASP, 2 runs (2 to 16 atoms): 367 to 1,272 s each on 16 vCPUs (AMD EPYC, Intel Xeon).", "a search with the learned potential PET-MAD, 4 runs (46 atoms): 29 to 47 s each on 16 vCPUs (AMD EPYC, Intel Xeon).", "rev-vdW-DF2 relaxation of a slab in VASP, with the learned potential PET-MAD choosing the steps, 5 runs (46 atoms): 589 to 970 s each on 16 vCPUs (AMD EPYC, Intel Xeon).", "rev-vdW-DF2 single point on a slab in VASP, with Bader's charges by critic2, 4 runs (46 atoms): 724 to 1,152 s each on 16 vCPUs (AMD EPYC, Intel Xeon).", "RPBE, BEEF-vdW and r²SCAN+rVV10 single points on a slab in VASP, 4 runs (46 atoms): 2,689 to 5,923 s each on 16 vCPUs (AMD EPYC, Intel Xeon).", "rev-vdW-DF2 test for spin in VASP, 4 runs (46 atoms): 1,774 to 7,041 s each on 16 vCPUs (AMD EPYC, Intel Xeon).", "rev-vdW-DF2 relaxation of a molecule, and its single points in four functionals, in VASP, 2 runs (2 to 4 atoms): 132 to 213 s each on 16 vCPUs (AMD EPYC)."]}